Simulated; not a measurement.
{"formula": "Ti2WGe6", "space_group": "C222", "property": "optical response and colour of a metal", "method": {"name": "r²SCAN", "program": "dft", "known_error": "In our tests on 21 metals, its reflectance near 633 nm missed the measured one by 4 percentage points in the median, but by 19 to 28 in copper, TiN and AuAl₂, and in an earlier test by 38 in VN."}, "notes": ["The spectrum is that of independent particles, without local fields or spin–orbit coupling. The free electrons' damping isn't calculated, but taken as 0.1 eV. The transitions between bands are smeared by 0.1 eV, and their lifetimes, which would smooth peaks and dips, are left out.", "A reflectance is a flat surface's at normal incidence, and the colour is that of its mirror reflection in daylight. They and ε are means over polarisations. The film is free-standing and has that mean ε, and the sunlight is AM1.5G. The sphere is far smaller than the wavelength, and a value for a range is a mean over photon energy.", "The lowest plasmon is taken as the first energy at which ε₁ rises through zero with an ε₂ under 2, or under 5 if that zero is sharp. The strongest peak of energy loss can lie far higher. Over 8 eV ε₁ often grazes zero, so the plasmon can be many eV wide, and another zero could have counted. Its energy hasn't been tested against measurement."], "structure": {"cell": {"a": 4.891, "b": 8.484, "c": 6.7}, "sites": [["Ti", "4k", 0.25, 0.25, 0.6671], ["W", "2a", 0, 0, 0], ["Ge", "4g", 0, 0.3314, 0], ["Ge", "8l", 0.242, 0.4179, 0.3324]], "relaxed_in": "r²SCAN", "starting_structure": "a calculated one, made by putting other elements into a structure from the Materials Project or the Crystallography Open Database and relaxing it with the learned potential PET-OMat"}, "values": {"unscreened_plasma_energy_of_free_electrons_eV": 3.56, "least_unscreened_plasma_energy_over_polarisations_eV": 3.33, "polarisation_of_plasmon_and_onset": "along c", "lowest_plasmon_eV": 19.15, "interband_onset_eV": null, "reflectance_percent": {"450 nm": 54, "550 nm": 56, "633 nm": 55, "650 nm": 55}, "permittivity_at_633_nm": {"ε1": 14, "ε2": 29}, "interband_ε2": {"0.5 eV": 48, "0.75 eV": 33, "1 eV": 26, "1.25 eV": 27, "1.5 eV": 25, "2 eV": 29, "3 eV": 23, "5 eV": 18}, "colour_CIELAB": {"L*": 79, "a*": -1, "b*": 1, "C*": 1}, "sunlight_absorbed_by_an_opaque_piece_percent": 45, "daylight_through_a_10_nm_film_percent": 15, "width_of_hyperbolic_range_eV": 0.0, "absorption_of_a_small_sphere_in_water_um2_per_um3": {"400 to 700 nm": 8.6, "700 to 1350 nm": 3.7}, "mean_interband_ε2_from_800_to_2500_nm": 30}, "ground_state": {"method": "r²SCAN", "program": "dft", "energy_above_hull_meV_per_atom": 74, "magnetic_order": "none"}, "notes_on_the_results": {"notes": ["The free electrons' plasma energy is 3.56 eV (3.3 along a, 3.5 along b and 3.8 along c). The plasmon is given for light polarised along c, where the crystal conducts best. That polarisation's ε₁ first rises through zero at 0.71 eV, but with an ε₂ of 34 that is too damped to count as a plasmon. The lowest zero that is sharp, or has little loss, is the plasmon at 19.15 eV.", "For light polarised along c, the ε₂ of the transitions between bands is already over 1 at 0.3 eV, the lowest energy that is looked at, so no onset is given. A clear window, in which it stays under 1 just above the plasmon, is looked for only where the plasmon lies under 5 eV.", "At 633 nm, depending on the polarisation, it reflects 55% along a, 58% along b and 52% along c, a contrast of 6 points.", "The absorption of a small sphere of it in water has no strong, clear peak between 0.5 and 5 eV, but rises to 27 μm² per μm³ by 5 eV. The sphere's plasmon needs ε₁ near −3.5 and a small ε₂.", "From 4.15 eV to 5.29 eV, ε₁ is negative for one polarisation and positive for another, and that is the widest of several such stretches. But to count as hyperbolic it has to be larger in size than ε₂ in both, and no such range is 0.05 eV wide. Within that stretch it comes nearest at 5.04 eV, where ε is 2.5 + 19i along a, 2.8 + 17i along b and −8.6 + 19i along c."]}, "run_times": {"this_property": ["r²SCAN single point with independent-particle optics (9 atoms, 480 k-points, 240-point k-mesh for the optics, 120 bands, k·p interpolation between the k-points): 91 s on 4 vCPUs (AMD EPYC)."]}}